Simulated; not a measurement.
{"formula": "Rb2NiI5", "space_group": "I4mm", "property": "orbital make-up of the electronic states", "method": {"name": "r²SCAN+U+rVV10 (U = 2.4 eV on Ni), with Löwdin's projections of the states", "program": "our DFT code", "known_error": "In our tests on eleven compounds of Cr to Ni, VASP's U, which acts on other orbitals than our DFT code's, gave the d states 1 to 9 points more of the valence edge, in one made the lowest empty state another band's, and moved the d states' centre up by up to 0.4 eV and the anion's p down by up to 0.6 in the five where those were compared, while another choice of orbitals often changes a share by 10 to 60% of itself."}, "notes": ["Our DFT code projects the states on free atoms' orbitals, made orthogonal by Löwdin's method, and our own script averages over energy, so counts and shares are approximate.", "A shell's centre is the mean energy of the middle 80% of its filled states, over all its element's atoms, and its marks are the means around their 10% and 90% points. Its count includes its share of the bonds, so a formally empty shell has one too.", "Energies are from the Fermi level, and states are counted down to −12 eV, or −17 for Rb 4p and I 5p. A shell may have gaps between its marks, so its centre is a mean and needn't be a level. Weight in a distant band can pull a mark far out, and the centre too.", "The U lowers the filled states of the shell that it acts on and raises the empty ones, so these figures depend on its size.", "Densities of states are of both spins, and are converged to about 5%, except beside narrow peaks and in dips. Those at the Fermi level are averaged over about 0.1 eV, so beside a steep edge they take in its tail.", "The empty d shell of Rb isn't projected on, though those of Ca, Sr and Ba are. So the other atoms' figures take in part of that weight, and can read up to about a fifth higher than they would beside one of those three.", "The rest of the states lies in shells that aren't named, such as most elements' outer s, or in no orbital, as between the atoms. Most metals' empty p shells aren't projected on, so their neighbours' counts and shares take in part of that weight.", "These states are calculated without spin–orbit coupling, which would split I 5p and Rb 4p.", "The remaining notes are on the crystal's structure and ground state.", "r²SCAN+U+rVV10 can choose the wrong magnetic order, or give one to a crystal that really has none."], "caution": "The crystal's structure or ground state is in some doubt; see the notes after the results.", "values": {"filled_shells": {"Rb 4p": {"electrons_per_atom": 6.0, "centre_eV": -10.53, "lower_mark_eV": -10.6, "upper_mark_eV": -10.5}, "Ni 3d": {"electrons_per_atom": 8.5, "centre_eV": -3.79, "lower_mark_eV": -5.1, "upper_mark_eV": -1.9}, "I 5p": {"electrons_per_atom": 5.4, "centre_eV": -1.87, "lower_mark_eV": -3.7, "upper_mark_eV": -0.6}}, "states_at_the_fermi_level_per_eV_per_atom": 0.086, "mean_states_per_eV_per_atom_in_ranges_from_the_fermi_level": {"−1.5 to 0 eV": 1.03, "−0.3 to 0 eV": 0.26, "0 to 0.3 eV": 0.23, "0 to 1.5 eV": 0.17}, "shares_at_the_fermi_level_percent": {"I 5p": 92, "Ni 3d": 6, "the rest": 2}, "states_at_the_fermi_level_per_eV_per_atom_of_its_element": {"Ni 3d": 0.041, "I 5p": 0.13}}, "structure": {"cell": {"a": 8.32, "c": 9.521}, "sites": [["Rb", "4b", 0, 0.5, 0], ["Ni", "2a", 0, 0, 0.2084], ["I", "2a", 0, 0, 0.9305], ["I", "8c", 0.2218, 0.2218, 0.2518]], "relaxed_in": "r²SCAN+U+rVV10 (U = 2.4 eV on Ni)", "starting_structure": "a calculated one from the Alexandria database"}, "ground_state": {"method": "r²SCAN+U+rVV10", "program": "our DFT code", "energy_above_hull_meV_per_atom": 92, "magnetic_order": "ferromagnetic"}, "notes_on_the_results": {"notes": ["Within 1.5 eV of the Fermi level the density of states, per eV and atom and averaged over about 0.1 eV, is highest (1.73) at −1.15 eV. It stays above half of that from −2.12 to −0.48 eV, which reaches beyond those 1.5 eV. Unaveraged, it is under 0.002, as in a gap or a very light band, from about +0.48 to +1.13 eV.", "The remaining notes are on the crystal's structure and ground state.", "The electrons with a U may settle in several states, and this is the lowest that a search found in this cell.", "The crystal comes out as a metal with its U, which suits insulators: a U favours moments, and an order of charges or orbitals that would open a gap can be missed.", "Spin–orbit coupling takes the ground state's density of states at the Fermi level from 0.09 to 0.13 per eV per atom."]}, "run_times": {"this_property": ["Our DFT code, r²SCAN+U+rVV10 single point with density of states (8 atoms, 6×6×6 k-mesh, 11×11×11 k-mesh for the density of states, spin-polarised): 2.2 min on 16 vCPUs (Intel Xeon)."]}}